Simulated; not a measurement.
{"material": "Y₃Si₅ on GaN(000-1)", "family": "contacts to nitride semiconductors", "design": {"semiconductor": "GaN", "face": "(000-1)", "contact": "Y3Si5"}, "name": "Y₃Si₅ on GaN(000-1)", "semiconductor": "GaN", "semiconductor_face": "(000-1)", "contact": "Y3Si5", "contact_structure": "AlB₂ type with ordered vacancies", "contact_space_group": "P-62m", "spin": "none, so any magnetic order is left out", "terminating_element": null, "segregated_element": null, "method": "Periodic cells of alternating semiconductor and contact, each with two interfaces and its own orientation of the contact, which takes the strain. The learned potential PET-MAD chose each cell's endings and arrangement. Our DFT code then relaxed all but the semiconductor's middle in r²SCAN (PAW, 480 eV). A barrier joins r²SCAN's Fermi level to the bulk's HSE06 band edges through the electrostatic potential in that middle, with spin–orbit coupling in the valence edge. It is the named face's, and the interface energy is the mean of that face's and the opposite one's. The interface energy is against the bulk semiconductor and the strained contact, whose strain energy is the learned potential's, at the chemical potentials given, which are in the middle of any range that is left free, and against the pure element for any added atoms. That with no reservoir has each cell at the potentials that favour it least, of those that the two crystals allow. A relaxation has settled once its forces are under 0.12 eV/Å and the next step promises under 0.03 eV, or once they are under 0.35 eV/Å and two steps have gained under 0.03 eV.", "check_against_measurements": {"summary": "This method failed its comparison with measurements on such contacts. Against published electron barriers of 13 contacts on GaN and AlN, it was 1.16 eV off (root mean square), though studies of n-type and p-type layers differ by more than that among themselves. Within one study, the difference between two contacts was 1.00 eV off, which is worse than the 0.42 eV of predicting none. AlGaN₂, BN, most compounds and interface energies are unchecked. That comparison came before the search was made to favour stoichiometric faces, and a rerun of most of its cases was still worse than predicting none. The calculated gaps of GaN and AlN are 3.15 and 5.61 eV, against a measured 3.43 (Liu et al., MRS Proceedings) and 6.02 (Physical Review B 82, 075208, 2010). So these values are this method's, and aren't known to be a real contact's.", "properties": {}}, "notes": ["with one cell, the barrier is that of the arrangement found, and another search could give a different one", "on this polar face the barrier is rough, as the potential's slope in the semiconductor's middle is followed in a straight line to the face", "every interface is clean and at 0 K; the search lets the outer 3 to 4 Å of each crystal mix, which for a reactive metal can take up most or all of the contact, as that may be only 11 Å thick", "the search is short and can miss the lowest arrangement, and the barriers have no image lowering or band bending", "the k-mesh is shifted to leave out the zone's centre, so states at a band's very edge aren't sampled; a negative barrier means that the Fermi level lies in the band, and its size is rough", "VASP supplied the band edges' small steps from the k-mesh to the true extrema, and the spin–orbit shift", "in choosing the cells, any more or less N than a stoichiometric face has was priced at whichever end of the semiconductor's range of chemical potentials favours it least", "the search could add or remove outer atoms, so the element that meets the contact needn't be the one that usually ends this face"], "caution": "Some of these results are doubtful; see the notes after them.", "electron_barrier_eV": -0.69, "hole_barrier_eV": 3.85, "hse06_band_gap_eV": 3.15, "interface_energy_J_per_m2": 0.13, "interface_energy_with_no_reservoir_J_per_m2": 1.1, "values_are": "means over the cells", "cells_without_a_result": 0, "barrier_standard_error_eV": 0.27, "barrier_standard_error_is": "from the 0.27 eV by which such a contact's cells usually scatter", "chemical_potentials_against_the_elements_eV": {"Ga": -0.65, "N": -0.65, "Y": -0.96, "Si": -0.58}, "cells": [{"contact_face": "(0001)", "contact_strains_percent": [-4.0, -4.0], "area_angstrom2": 35.2, "formula": "Ga31N34Si16Y12", "electron_barrier_eV": -0.69, "hole_barrier_eV": 3.85, "interface_energy_J_per_m2": 0.13, "rough_electron_barrier_at_the_opposite_face_eV": 0.87, "depth_of_the_deepest_atom_whose_bonding_differs_from_the_bulks_angstrom": 5.1, "k_mesh": [6, 6, 1], "largest_force_eV_per_angstrom": 0.16, "relaxation_settled": true, "thickest_mixed_layer_angstrom": 0.8, "contact_atoms": 28, "contact_atoms_over_3.6_angstrom_from_the_semiconductors": 19, "structure_from_the_learned_potential": {"lattice_angstrom": [[6.377, 0.0, 0.0], [3.188, 5.523, 0.0], [-2.641, -1.313, 36.604]], "species": ["Si", "Si", "Si", "Si", "Si", "Y", "Y", "Y", "N", "N", "N", "Ga", "Ga", "Ga", "N", "Ga", "N", "N", "Ga", "Ga", "Ga", "Ga", "N", "N", "N", "N", "Ga", "Ga", "Ga", "Ga", "N", "N", "N", "N", "Ga", "Ga", "Ga", "Ga", "N", "N", "N", "N", "Ga", "Ga", "Ga", "Ga", "N", "N", "N", "N", "Ga", "Ga", "Ga", "Ga", "N", "N", "N", "N", "Ga", "Ga", "Ga", "Ga", "N", "N", "N", "N", "Si", "Ga", "Ga", "Ga", "N", "N", "N", "N", "Y", "Y", "Y", "Si", "Si", "Si", "Si", "Si", "Y", "Y", "Y", "Si", "Si", "Si", "Si", "Si", "Y", "Y", "Y"], "cartesian_positions_angstrom": [[7.973, 5.07, -13.325], [2.453, -0.08, -13.251], [6.29, 1.377, -13.236], [2.436, 2.863, -13.229], [4.795, 3.223, -13.235], [3.748, 5.03, -10.934], [3.72, 1.405, -10.938], [6.901, 3.182, -10.87], [7.968, 5.092, -10.111], [1.615, 1.303, -10.069], [4.785, 3.244, -9.571], [4.775, -0.071, -8.286], [1.597, 0.948, -8.183], [3.496, 3.416, -7.913], [3.283, 5.387, -7.487], [6.011, 3.441, -7.817], [3.094, -0.112, -7.452], [7.954, 2.788, -7.484], [0.009, -0.008, -5.504], [1.593, 2.767, -5.489], [3.184, 0.003, -5.487], [4.781, 2.759, -5.562], [4.788, 0.921, -4.904], [6.374, 3.682, -4.869], [1.591, 0.924, -4.884], [3.19, 3.676, -4.873], [4.783, 0.92, -2.917], [6.377, 3.682, -2.917], [1.594, 0.92, -2.917], [3.188, 3.682, -2.917], [0.0, 0.0, -2.277], [1.594, 2.761, -2.277], [3.188, 0.0, -2.277], [4.783, 2.761, -2.277], [0.0, 0.0, -0.32], [1.594, 2.761, -0.32], [3.188, 0.0, -0.32], [4.783, 2.761, -0.32], [4.783, 0.92, 0.32], [6.377, 3.682, 0.32], [1.594, 0.92, 0.32], [3.188, 3.682, 0.32], [4.783, 0.92, 2.277], [6.377, 3.682, 2.277], [1.594, 0.92, 2.277], [3.188, 3.682, 2.277], [0.0, 0.0, 2.917], [1.594, 2.761, 2.917], [3.188, 0.0, 2.917], [4.783, 2.761, 2.917], [-0.001, 0.005, 4.851], [1.594, 2.761, 4.851], [3.189, 0.003, 4.847], [4.786, 2.765, 4.851], [4.775, 0.922, 5.528], [6.38, 3.691, 5.528], [1.598, 0.917, 5.529], [3.188, 3.684, 5.499], [3.186, 3.685, 7.409], [4.777, 0.934, 7.45], [6.387, 3.686, 7.45], [1.588, 0.916, 7.452], [9.551, 5.514, 8.098], [4.777, 2.781, 8.097], [1.609, 2.761, 8.101], [3.188, 0.004, 8.218], [3.188, 0.006, 9.995], [9.496, 5.496, 10.001], [4.792, 2.842, 10.0], [1.65, 2.722, 10.008], [6.409, 3.835, 10.61], [1.703, 0.82, 10.599], [4.634, 0.879, 10.616], [3.188, 3.687, 10.891], [4.025, 1.898, 12.739], [7.572, 3.955, 12.731], [4.376, 5.374, 12.744], [5.567, 3.312, 14.721], [1.648, 1.903, 14.716], [5.579, 0.493, 14.752], [3.208, 0.058, 14.819], [3.193, 3.748, 14.857], [7.442, 3.734, 16.905], [4.21, 1.938, 16.903], [1.145, 0.036, 16.902], [2.979, 4.15, 19.071], [2.145, 1.912, 19.03], [5.331, 3.749, 19.029], [6.169, 1.516, 19.042], [3.664, 0.068, 19.074], [7.402, 3.643, 21.184], [4.21, 2.012, 21.181], [1.2, 0.08, 21.182]]}, "structure_relaxed_in_r2scan": {"lattice_angstrom": [[6.377, 0.0, 0.0], [3.188, 5.523, 0.0], [-2.623, -1.296, 36.644]], "species": ["Si", "Si", "Si", "Si", "Si", "Y", "Y", "Y", "N", "N", "N", "Ga", "Ga", "Ga", "N", "Ga", "N", "N", "Ga", "Ga", "Ga", "Ga", "N", "N", "N", "N", "Ga", "Ga", "Ga", "Ga", "N", "N", "N", "N", "Ga", "Ga", "Ga", "Ga", "N", "N", "N", "N", "Ga", "Ga", "Ga", "Ga", "N", "N", "N", "N", "Ga", "Ga", "Ga", "Ga", "N", "N", "N", "N", "Ga", "Ga", "Ga", "Ga", "N", "N", "N", "N", "Si", "Ga", "Ga", "Ga", "N", "N", "N", "N", "Y", "Y", "Y", "Si", "Si", "Si", "Si", "Si", "Y", "Y", "Y", "Si", "Si", "Si", "Si", "Si", "Y", "Y", "Y"], "cartesian_positions_angstrom": [[7.958, 5.041, -13.334], [2.436, -0.045, -13.31], [6.299, 1.331, -13.273], [2.446, 2.819, -13.246], [4.814, 3.214, -13.204], [3.723, 5.019, -11.053], [3.724, 1.343, -11.03], [6.943, 3.155, -10.992], [7.975, 5.021, -10.068], [1.616, 1.241, -10.079], [4.696, 3.122, -9.398], [4.709, 0.098, -8.327], [1.548, 0.915, -8.222], [3.274, 3.485, -8.095], [3.209, 5.394, -7.475], [5.939, 3.438, -7.816], [3.053, -0.124, -7.442], [7.903, 2.74, -7.464], [-0.005, -0.012, -5.521], [1.593, 2.761, -5.5], [3.179, 0.007, -5.501], [4.808, 2.774, -5.58], [4.784, 0.93, -4.888], [6.397, 3.696, -4.834], [1.581, 0.918, -4.867], [3.198, 3.671, -4.866], [4.783, 0.92, -2.917], [6.377, 3.682, -2.917], [1.594, 0.92, -2.917], [3.188, 3.682, -2.917], [0.0, 0.0, -2.277], [1.594, 2.761, -2.277], [3.188, 0.0, -2.277], [4.783, 2.761, -2.277], [0.0, 0.0, -0.32], [1.594, 2.761, -0.32], [3.188, 0.0, -0.32], [4.783, 2.761, -0.32], [4.783, 0.92, 0.32], [6.377, 3.682, 0.32], [1.594, 0.92, 0.32], [3.188, 3.682, 0.32], [4.783, 0.92, 2.277], [6.377, 3.682, 2.277], [1.594, 0.92, 2.277], [3.188, 3.682, 2.277], [0.0, 0.0, 2.917], [1.594, 2.761, 2.917], [3.188, 0.0, 2.917], [4.783, 2.761, 2.917], [0.0, 0.003, 4.864], [1.597, 2.759, 4.864], [3.192, 0.002, 4.859], [4.789, 2.764, 4.864], [4.778, 0.922, 5.522], [6.384, 3.69, 5.52], [1.601, 0.915, 5.52], [3.192, 3.683, 5.49], [3.19, 3.682, 7.424], [4.782, 0.931, 7.469], [6.391, 3.68, 7.467], [1.587, 0.911, 7.467], [9.553, 5.511, 8.078], [4.783, 2.779, 8.076], [1.612, 2.754, 8.074], [3.19, 0.001, 8.185], [3.19, 0.001, 9.995], [9.514, 5.492, 10.026], [4.792, 2.831, 10.019], [1.653, 2.726, 10.019], [6.43, 3.833, 10.552], [1.705, 0.811, 10.551], [4.635, 0.884, 10.555], [3.192, 3.68, 10.825], [4.075, 1.876, 12.814], [7.59, 3.923, 12.793], [4.371, 5.423, 12.838], [5.588, 3.329, 14.768], [1.646, 1.905, 14.778], [5.573, 0.442, 14.831], [3.202, 0.071, 14.864], [3.214, 3.731, 14.891], [7.47, 3.733, 16.95], [4.227, 1.946, 16.961], [1.158, 0.031, 16.95], [2.993, 4.143, 19.11], [2.176, 1.905, 19.069], [5.351, 3.744, 19.065], [6.192, 1.522, 19.093], [3.697, 0.06, 19.143], [7.416, 3.617, 21.226], [4.227, 2.015, 21.229], [1.238, 0.082, 21.217]]}}], "notes_on_the_results": {"notes": ["in cell 1 one or more of the contact's atoms have at least four N neighbours, as in their nitride, which the mixed layer's thickness can miss; the barrier is that of this reacted interface", "in cell 1 the two interfaces together hold much more N than the semiconductor's formula gives, as the search could add and remove atoms; a real contact with less N to draw on could have another barrier", "at electron barriers under 0.29 eV the Fermi level is inside r²SCAN's own conduction band, whose electrons may hold the barrier up", "the search could add or remove atoms at the chemical potentials given, as if from a reservoir, and the interface energy includes what that gained; had the two crystals been their only source, with pure elements left over, the same cells would give 1.10 J/m², or less if those elements reacted in turn"]}, "run_times": ["structure search with the learned potential PET-MAD (93 atoms): 492 s on 16 vCPUs (AMD EPYC).", "r²SCAN relaxation in our DFT code (93 atoms): 120 s on 16 vCPUs (AMD EPYC).", "r²SCAN single point in our DFT code (93 atoms): 252 s on 16 vCPUs (AMD EPYC)."]}